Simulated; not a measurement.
{"formula": "Rb3Mg2CdCl9", "space_group": "P-3m1", "property": "effective masses", "method": {"name": "r²SCAN+rVV10 without spin–orbit coupling or phonons, as the bare bands' conductivity masses, averaged over each edge's carriers at 300 K", "program": "The DFT code and BoltzTraP2 26.3.1", "known_error": "In our tests against HSE06 with spin–orbit coupling, r²SCAN's mean masses were 8% off for the electrons of 12 semiconductors and 13% off for the holes of nine, which were mostly too light."}, "notes": ["A carrier's mass is the harmonic mean over directions.", "The distance to the next band is the least at one k-point, among the states within 0.1 eV of the edge.", "Spin–orbit coupling splits a degenerate valence top, and can make the holes' density-of-states mass lighter.", "The remaining notes are on the crystal's structure and ground state.", "The gap of a halide in r²SCAN+rVV10 is typically 25 to 35% too narrow, by our tests."], "values": {"electron_mass_mₑ": 0.4, "electron_masses_by_direction_mₑ": {"in the ab plane": 0.38, "along c": 0.44}, "electron_density_of_states_mass_mₑ": 0.39, "effective_density_of_conduction_states_at_300_K_per_cm3": 6.2e+18, "conduction_bottom_at": "Γ", "distance_to_the_next_conduction_band_eV": 2.25, "hole_mass_mₑ": 1.9, "hole_masses_by_direction_mₑ": {"in the ab plane": 1.9, "along c": 2.0}, "hole_density_of_states_mass_mₑ": 7.4, "effective_density_of_valence_states_at_300_K_per_cm3": 5e+20, "valence_top_at": "A", "distance_to_the_next_valence_band_eV": 0.0}, "structure": {"cell": {"a": 7.125, "c": 8.733}, "sites": [["Rb", "1a", 0, 0, 0], ["Rb", "2d", "1/3", "2/3", 0.335], ["Mg", "2d", "1/3", "2/3", 0.84], ["Cd", "1b", 0, 0, 0.5], ["Cl", "3e", 0.5, 0, 0], ["Cl", "6i", 0.1706, 0.8294, 0.6728]], "relaxed_in": "r²SCAN+rVV10", "starting_structure": "a calculated one from the Alexandria database"}, "ground_state": {"method": "r²SCAN+rVV10", "program": "dft", "energy_above_hull_meV_per_atom": 10, "magnetic_order": "none"}, "notes_on_the_results": {"notes": ["Three bands meet at the valence top, to within 5 meV."]}, "run_times": {"this_property": ["r²SCAN+rVV10 single point with band energies, 6 runs (15 atoms, 36 k-points): from 7 s (bands at 24 k-points) to 28 s (bands at 320 k-points) on 16 vCPUs (Intel Xeon), summing to 97 s.", "BoltzTraP2, band interpolation and Boltzmann transport (15 atoms, 10 bands, 471 irreducible k-points): 10 s on 4 vCPUs (Intel Xeon).", "Together these used 27 vCPU-minutes."]}}